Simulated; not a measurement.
{"formula": "Sr2Au3In6", "space_group": "P-62m", "property": "relaxed structure and formation energy", "method": {"name": "r²SCAN", "program": "our DFT code", "known_error": "On alloys and other crystals with few anions or none in our tests, it missed measured formation enthalpies by 0.05 eV per atom and volumes by 1.5% on average. Its competing phases and elements may have used any of our builds. Put on one zero, their energies agreed within 0.13 meV per atom in nine of ten, but about one magnetic run in fifty ended in another state."}, "notes": ["A learned potential took the relaxation's first steps, and DFT finished it. No distortion of lower symmetry was looked for, except any that an order of spins or orbitals brings, so the crystal may be unstable against one.", "The values with spin–orbit coupling rest on a further run, with no atom moved. All the others leave it out. In our tests on six compounds, our DFT code and VASP differed by 0.01 eV per atom on average in the coupling's effect on the formation energy.", "The hull is built from a list of measured and predicted phases of these elements, in the same method. Most of those were relaxed by a learned potential and then loosely by DFT, which in a few left the potential's cell as it was.", "In our tests the cohesive energies of 22 transition metals missed by 0.4 eV per atom on average, and a compound carries its elements' errors in proportion.", "The states at the Fermi level are averaged over about 0.1 eV.", "A label such as In1 counts that element's sites, in the structure's order.", "The formation energy is relative to fcc Sr (ferromagnetic in r²SCAN, unlike the real metal; the moments lower that metal by about 8 meV per Sr atom), fcc Au and tetragonal In.", "Our list of phases has no other structure of this formula, so none was compared."], "values": {"formation_energy_eV_per_atom": -0.552, "energy_above_hull_meV_per_atom": 15, "cohesive_energy_eV_per_atom": 3.12, "band_gap_eV": 0.0, "states_at_fermi_level_per_eV_per_atom": 0.33, "unenhanced_sommerfeld_coefficient_mJ_per_K2_per_mol_of_atoms": 0.78, "density_g_per_cm3": 8.46, "volume_Å3_per_atom": 25.97, "magnetic_order": "none", "formation_energy_with_spin_orbit_eV_per_atom": -0.563, "band_gap_with_spin_orbit_eV": 0.0, "states_at_fermi_level_with_spin_orbit_per_eV_per_atom": 0.34, "dimensions_of_bonding": 3, "is_polar": false, "nearest_neighbours_Å": {"Au–In": 2.71, "Sr–Au": 3.51}, "neighbours": {"Sr": "6 Au at 3.51 Å and 9 In (3 at 3.54 and 6 at 3.74 Å)", "Au": "5 In (1 at 2.71, 2 at 2.73 and 2 at 2.95 Å) and 4 Sr at 3.51 Å", "In1": "2 Au at 2.73 Å, 6 In (2 at 2.95 and 4 at 3.22 Å) and 2 Sr at 3.54 Å", "In2": "3 Au (1 at 2.71 and 2 at 2.95 Å), 4 In at 3.22 Å and 4 Sr at 3.74 Å"}, "lowest_mixture_of_other_formulas": [{"formula": "SrAuIn3", "space_group": "I4mm", "share_of_atoms": 0.496, "formation_energy_eV_per_atom": -0.565, "structure_is_from": "the Materials Project"}, {"formula": "Sr4Au9In13", "space_group": "P-6m2", "share_of_atoms": 0.43, "formation_energy_eV_per_atom": -0.555, "structure_is_from": "the Materials Project"}, {"formula": "Sr2Au3In4", "space_group": "P-62m", "share_of_atoms": 0.074, "formation_energy_eV_per_atom": -0.649, "structure_is_from": "the Materials Project"}], "energy_above_that_mixture_meV_per_atom": 15}, "structure": {"cell": {"a": 8.511, "c": 4.555}, "sites": [["Sr", "2c", "1/3", "2/3", 0], ["Au", "3g", 0.3777, 0, 0.5], ["In", "3f", 0.2001, 0, 0], ["In", "3g", 0.6959, 0, 0.5]], "relaxed_in": "r²SCAN", "before_relaxation": {"source": "a calculated one from the Alexandria database", "space_group": "P-62m", "cell": {"a": 8.594, "c": 4.611}, "sites": [["Sr", "2c", "1/3", "2/3", 0], ["Au", "3g", 0.3796, 0, 0.5], ["In", "3f", 0.2017, 0, 0], ["In", "3g", 0.6979, 0, 0.5]]}}, "notes_on_the_results": {"notes": ["The relaxed crystal is itself among the listed phases, one from Alexandria.", "No moments survive from a start with parallel spins."]}, "run_times": {"relaxation_and_ground_state": ["The learned potential PET-MAD, first guess at the structure, which DFT may not use (11 atoms): 15 s on 4 vCPUs (AMD EPYC).", "Our DFT code, r²SCAN single point, 4 runs (11 atoms): from 15 s (200 k-points, light settings) to 23 s (200 k-points, spin-polarised, light settings) on 4 vCPUs (AMD EPYC), summing to 82 s.", "Our DFT code, r²SCAN relaxation, 2 runs (11 atoms): 15 s (200 k-points, 5 steps) and 21 s (396 k-points, 6 steps) on 16 vCPUs (AMD EPYC).", "Our DFT code, r²SCAN single point with band energies (11 atoms, 225 k-points, bands at 98 k-points): 19 s on 16 vCPUs (AMD EPYC).", "Our DFT code, r²SCAN single point with density of states (11 atoms, 112 k-points, 896-point k-mesh for the density of states): 13 s on 16 vCPUs (AMD EPYC).", "Our DFT code, r²SCAN+SOC single point with density of states (11 atoms, 112 k-points, 896-point k-mesh for the density of states): 45 s on 16 vCPUs (AMD EPYC).", "Together these used 37 vCPU-minutes."]}}